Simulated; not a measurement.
{"series": "on several surfaces: first SiH₂(NEt₂)₂ binds at X–H and loses NEt₂ as HNEt₂; and in this step N₂H₄ replaces the grafted group's NEt₂ with NHNH₂, releasing HNEt₂", "what_changes": "the surface", "about": "These values are gathered from the members' own records, and the series may have further members that aren't given here. A pair of members is compared in the methods that have both. The methods disagree on it if two put it in opposite orders, each by more than any stated margin, and it's otherwise too close to tell if one is within that margin. Signs are counted likewise. A percentage is null where the mean size is within the margin. Agreement between methods doesn't show that they're right.", "quantities": [{"quantity": "the barrier from the lowest earlier minimum on the surface to the saddle, in eV", "methods_and_checks": ["Plane-wave PAW DFT on slabs in VASP 6.6.1, with no zero-point terms. A learned potential proposed the structures, r²SCAN+rVV10 converged them, and any other method is a single point on those. This sort of step missed our check against measurements. Against 4 measured apparent activation energies, of silanes with silica's OH and of water with Al–CH₃, with zero-point terms added, r²SCAN+rVV10 was off by 0.27 eV on average (31% of their mean size), and too low in 2. On the same structures the error was 0.26 eV (30%) in HSE06-D3(BJ), 0.28 eV (33%) in rev-vdW-DF2, 0.48 eV (56%) in RPBE. Of 5 differences over 0.3 eV between those cases, r²SCAN+rVV10 had the right sign in 3, and was off by 0.45 eV (55%) on average. One reference was measured in supercritical CO₂, and one is our slope through two measured rates. No barrier of a metal precursor, or on a nitride, was checked. As a rough test of energies, one molecule's ligand exchanges in r²SCAN+rVV10 released this share of a whole cycle's measured heat, which includes the film's condensation: 72% for Al₂O₃. These checks, and any counts of repeated searches, are from calculations in our DFT code, another code. On our DFT code's structures for 81 cases, VASP's barriers and energies differed from that code's by a mean 0.016 eV in r²SCAN+rVV10 (1.4% of their mean size), by 0.009 eV or less in HSE06-D3(BJ) and RPBE (under 1%), and by 0.031 eV in rev-vdW-DF2 (3%). In the 38 quickest of 64 cases that were repeated whole, r²SCAN+rVV10's values differed by a median 0.013 eV (1%). But three of those searches ended with another path or site, and had values up to fourfold, or 1.5 eV, apart. RPBE has no dispersion term, so can put a state that dispersion binds, as it does a large adsorbed molecule, far too high. The methods' agreement is therefore also counted without it. A value “on a cluster” is a hybrid's on the slab, corrected to the named method on a cluster that is cut from it, and so isn't independent of that hybrid's."], "members": [{"member": "α-cristobalite SiO₂(101) with 4.9 single silanols per nm²", "note": "Its own record lists a doubt.", "r²SCAN+rVV10": 0.72, "CCSD(T) on a cluster": 0.91, "HSE06-D3(BJ)": 0.83, "rev-vdW-DF2": 0.75, "RPBE": 1.11, "ωB97M-V on a cluster": 0.9}, {"member": "β-Si₃N₄(0001) with 6.0 NH₂ and 6.0 NH per nm²", "r²SCAN+rVV10": 1.48, "CCSD(T) on a cluster": 1.62, "HSE06-D3(BJ)": 1.48, "rev-vdW-DF2": 1.33, "RPBE": 1.35, "ωB97M-V on a cluster": 1.59}], "agreement": {"margin": 0.03, "all methods but CCSD(T) on a cluster and RPBE and ωB97M-V on a cluster": {"on_each_member's_sign": {"agree": 2, "disagree": 0}, "on_each_pair's_order": {"agree": 1, "disagree": 0}}, "all methods": {"on_each_member's_sign": {"agree": 2, "disagree": 0}, "on_each_pair's_order": {"agree": 1, "disagree": 0}}, "HSE06-D3(BJ) against r²SCAN+rVV10": {"on_each_member's_sign": {"agree": 2, "disagree": 0}, "on_each_pair's_order": {"agree": 1, "disagree": 0}, "mean_difference": 0.055, "mean_absolute_difference_as_percent_of_the_mean_size": 5.0, "mean_absolute_difference_in_changes_between_members_as_percent_of_their_mean_size": 14.5}, "rev-vdW-DF2 against r²SCAN+rVV10": {"on_each_member's_sign": {"agree": 2, "disagree": 0}, "on_each_pair's_order": {"agree": 1, "disagree": 0}, "mean_difference": -0.06, "mean_absolute_difference_as_percent_of_the_mean_size": 8.2, "mean_absolute_difference_in_changes_between_members_as_percent_of_their_mean_size": 23.7}, "CCSD(T) on a cluster against r²SCAN+rVV10": {"on_each_member's_sign": {"agree": 2, "disagree": 0}, "on_each_pair's_order": {"agree": 1, "disagree": 0}, "mean_difference": 0.165, "mean_absolute_difference_as_percent_of_the_mean_size": 15.0, "mean_absolute_difference_in_changes_between_members_as_percent_of_their_mean_size": 6.6}, "RPBE against r²SCAN+rVV10": {"on_each_member's_sign": {"agree": 2, "disagree": 0}, "on_each_pair's_order": {"agree": 1, "disagree": 0}, "mean_difference": 0.13, "mean_absolute_difference_as_percent_of_the_mean_size": 23.6, "mean_absolute_difference_in_changes_between_members_as_percent_of_their_mean_size": 68.4}, "ωB97M-V on a cluster against r²SCAN+rVV10": {"on_each_member's_sign": {"agree": 2, "disagree": 0}, "on_each_pair's_order": {"agree": 1, "disagree": 0}, "mean_difference": 0.145, "mean_absolute_difference_as_percent_of_the_mean_size": 13.2, "mean_absolute_difference_in_changes_between_members_as_percent_of_their_mean_size": 9.2}}}, {"quantity": "the largest rise on the whole way from the reactants to the products, any desorption included, in eV", "methods_and_checks": ["Plane-wave PAW DFT on slabs in VASP 6.6.1, with no zero-point terms. A learned potential proposed the structures, r²SCAN+rVV10 converged them, and any other method is a single point on those. This sort of step missed our check against measurements. Against 4 measured apparent activation energies, of silanes with silica's OH and of water with Al–CH₃, with zero-point terms added, r²SCAN+rVV10 was off by 0.27 eV on average (31% of their mean size), and too low in 2. On the same structures the error was 0.26 eV (30%) in HSE06-D3(BJ), 0.28 eV (33%) in rev-vdW-DF2, 0.48 eV (56%) in RPBE. Of 5 differences over 0.3 eV between those cases, r²SCAN+rVV10 had the right sign in 3, and was off by 0.45 eV (55%) on average. One reference was measured in supercritical CO₂, and one is our slope through two measured rates. No barrier of a metal precursor, or on a nitride, was checked. As a rough test of energies, one molecule's ligand exchanges in r²SCAN+rVV10 released this share of a whole cycle's measured heat, which includes the film's condensation: 72% for Al₂O₃. These checks, and any counts of repeated searches, are from calculations in our DFT code, another code. On our DFT code's structures for 81 cases, VASP's barriers and energies differed from that code's by a mean 0.016 eV in r²SCAN+rVV10 (1.4% of their mean size), by 0.009 eV or less in HSE06-D3(BJ) and RPBE (under 1%), and by 0.031 eV in rev-vdW-DF2 (3%). In the 38 quickest of 64 cases that were repeated whole, r²SCAN+rVV10's values differed by a median 0.013 eV (1%). But three of those searches ended with another path or site, and had values up to fourfold, or 1.5 eV, apart. RPBE has no dispersion term, so can put a state that dispersion binds, as it does a large adsorbed molecule, far too high. The methods' agreement is therefore also counted without it. A value “on a cluster” is a hybrid's on the slab, corrected to the named method on a cluster that is cut from it, and so isn't independent of that hybrid's."], "members": [{"member": "α-cristobalite SiO₂(101) with 4.9 single silanols per nm²", "note": "Its own record lists a doubt.", "r²SCAN+rVV10": 0.99, "CCSD(T) on a cluster": 1.02, "HSE06-D3(BJ)": 0.99, "rev-vdW-DF2": 0.98, "RPBE": 1.11, "ωB97M-V on a cluster": 1.0}, {"member": "β-Si₃N₄(0001) with 6.0 NH₂ and 6.0 NH per nm²", "r²SCAN+rVV10": 1.48, "CCSD(T) on a cluster": 1.62, "HSE06-D3(BJ)": 1.48, "rev-vdW-DF2": 1.33, "RPBE": 1.5, "ωB97M-V on a cluster": 1.59}], "agreement": {"margin": 0.03, "all methods but CCSD(T) on a cluster and RPBE and ωB97M-V on a cluster": {"on_each_member's_sign": {"agree": 2, "disagree": 0}, "on_each_pair's_order": {"agree": 1, "disagree": 0}}, "all methods": {"on_each_member's_sign": {"agree": 2, "disagree": 0}, "on_each_pair's_order": {"agree": 1, "disagree": 0}}, "HSE06-D3(BJ) against r²SCAN+rVV10": {"on_each_member's_sign": {"agree": 2, "disagree": 0}, "on_each_pair's_order": {"agree": 1, "disagree": 0}, "mean_difference": 0.0, "mean_absolute_difference_as_percent_of_the_mean_size": 0.0, "mean_absolute_difference_in_changes_between_members_as_percent_of_their_mean_size": 0.0}, "rev-vdW-DF2 against r²SCAN+rVV10": {"on_each_member's_sign": {"agree": 2, "disagree": 0}, "on_each_pair's_order": {"agree": 1, "disagree": 0}, "mean_difference": -0.08, "mean_absolute_difference_as_percent_of_the_mean_size": 6.5, "mean_absolute_difference_in_changes_between_members_as_percent_of_their_mean_size": 28.6}, "CCSD(T) on a cluster against r²SCAN+rVV10": {"on_each_member's_sign": {"agree": 2, "disagree": 0}, "on_each_pair's_order": {"agree": 1, "disagree": 0}, "mean_difference": 0.085, "mean_absolute_difference_as_percent_of_the_mean_size": 6.9, "mean_absolute_difference_in_changes_between_members_as_percent_of_their_mean_size": 22.4}, "RPBE against r²SCAN+rVV10": {"on_each_member's_sign": {"agree": 2, "disagree": 0}, "on_each_pair's_order": {"agree": 1, "disagree": 0}, "mean_difference": 0.07, "mean_absolute_difference_as_percent_of_the_mean_size": 5.7, "mean_absolute_difference_in_changes_between_members_as_percent_of_their_mean_size": 20.4}, "ωB97M-V on a cluster against r²SCAN+rVV10": {"on_each_member's_sign": {"agree": 2, "disagree": 0}, "on_each_pair's_order": {"agree": 1, "disagree": 0}, "mean_difference": 0.06, "mean_absolute_difference_as_percent_of_the_mean_size": 4.9, "mean_absolute_difference_in_changes_between_members_as_percent_of_their_mean_size": 20.4}}}, {"quantity": "the saddle's energy from the gas, in eV", "methods_and_checks": ["Plane-wave PAW DFT on slabs in VASP 6.6.1, with no zero-point terms. A learned potential proposed the structures, r²SCAN+rVV10 converged them, and any other method is a single point on those. This sort of step missed our check against measurements. Against 4 measured apparent activation energies, of silanes with silica's OH and of water with Al–CH₃, with zero-point terms added, r²SCAN+rVV10 was off by 0.27 eV on average (31% of their mean size), and too low in 2. On the same structures the error was 0.26 eV (30%) in HSE06-D3(BJ), 0.28 eV (33%) in rev-vdW-DF2, 0.48 eV (56%) in RPBE. Of 5 differences over 0.3 eV between those cases, r²SCAN+rVV10 had the right sign in 3, and was off by 0.45 eV (55%) on average. One reference was measured in supercritical CO₂, and one is our slope through two measured rates. No barrier of a metal precursor, or on a nitride, was checked. As a rough test of energies, one molecule's ligand exchanges in r²SCAN+rVV10 released this share of a whole cycle's measured heat, which includes the film's condensation: 72% for Al₂O₃. These checks, and any counts of repeated searches, are from calculations in our DFT code, another code. On our DFT code's structures for 81 cases, VASP's barriers and energies differed from that code's by a mean 0.016 eV in r²SCAN+rVV10 (1.4% of their mean size), by 0.009 eV or less in HSE06-D3(BJ) and RPBE (under 1%), and by 0.031 eV in rev-vdW-DF2 (3%). In the 38 quickest of 64 cases that were repeated whole, r²SCAN+rVV10's values differed by a median 0.013 eV (1%). But three of those searches ended with another path or site, and had values up to fourfold, or 1.5 eV, apart. RPBE has no dispersion term, so can put a state that dispersion binds, as it does a large adsorbed molecule, far too high. The methods' agreement is therefore also counted without it. A value “on a cluster” is a hybrid's on the slab, corrected to the named method on a cluster that is cut from it, and so isn't independent of that hybrid's."], "members": [{"member": "α-cristobalite SiO₂(101) with 4.9 single silanols per nm²", "note": "Its own record lists a doubt.", "r²SCAN+rVV10": -0.18, "CCSD(T) on a cluster": 0.04, "HSE06-D3(BJ)": -0.05, "rev-vdW-DF2": -0.11, "RPBE": 0.75, "ωB97M-V on a cluster": 0.03}, {"member": "β-Si₃N₄(0001) with 6.0 NH₂ and 6.0 NH per nm²", "r²SCAN+rVV10": 1.01, "CCSD(T) on a cluster": 1.18, "HSE06-D3(BJ)": 1.05, "rev-vdW-DF2": 0.93, "RPBE": 1.5, "ωB97M-V on a cluster": 1.17}], "agreement": {"margin": 0.03, "all methods but CCSD(T) on a cluster and RPBE and ωB97M-V on a cluster": {"on_each_member's_sign": {"agree": 2, "disagree": 0}, "on_each_pair's_order": {"agree": 1, "disagree": 0}}, "all methods": {"on_each_member's_sign": {"agree": 1, "disagree": 1}, "on_each_pair's_order": {"agree": 1, "disagree": 0}}, "HSE06-D3(BJ) against r²SCAN+rVV10": {"on_each_member's_sign": {"agree": 2, "disagree": 0}, "on_each_pair's_order": {"agree": 1, "disagree": 0}, "mean_difference": 0.085, "mean_absolute_difference_as_percent_of_the_mean_size": 14.3, "mean_absolute_difference_in_changes_between_members_as_percent_of_their_mean_size": 7.6}, "rev-vdW-DF2 against r²SCAN+rVV10": {"on_each_member's_sign": {"agree": 2, "disagree": 0}, "on_each_pair's_order": {"agree": 1, "disagree": 0}, "mean_difference": -0.005, "mean_absolute_difference_as_percent_of_the_mean_size": 12.6, "mean_absolute_difference_in_changes_between_members_as_percent_of_their_mean_size": 12.6}, "CCSD(T) on a cluster against r²SCAN+rVV10": {"on_each_member's_sign": {"agree": 1, "disagree": 1}, "on_each_pair's_order": {"agree": 1, "disagree": 0}, "mean_difference": 0.195, "mean_absolute_difference_as_percent_of_the_mean_size": 32.8, "mean_absolute_difference_in_changes_between_members_as_percent_of_their_mean_size": 4.2}, "RPBE against r²SCAN+rVV10": {"on_each_member's_sign": {"agree": 1, "disagree": 1}, "on_each_pair's_order": {"agree": 1, "disagree": 0}, "mean_difference": 0.71, "mean_absolute_difference_as_percent_of_the_mean_size": 119.3, "mean_absolute_difference_in_changes_between_members_as_percent_of_their_mean_size": 37.0}, "ωB97M-V on a cluster against r²SCAN+rVV10": {"on_each_member's_sign": {"agree": 1, "disagree": 0, "too_close_to_tell": 1}, "on_each_pair's_order": {"agree": 1, "disagree": 0}, "mean_difference": 0.185, "mean_absolute_difference_as_percent_of_the_mean_size": 31.1, "mean_absolute_difference_in_changes_between_members_as_percent_of_their_mean_size": 4.2}}}, {"quantity": "the adsorption energy, in eV", "methods_and_checks": ["Plane-wave PAW DFT on slabs in VASP 6.6.1, with no zero-point terms. A learned potential proposed the structures, r²SCAN+rVV10 converged them, and any other method is a single point on those. This sort of step missed our check against measurements. Against 4 measured apparent activation energies, of silanes with silica's OH and of water with Al–CH₃, with zero-point terms added, r²SCAN+rVV10 was off by 0.27 eV on average (31% of their mean size), and too low in 2. On the same structures the error was 0.26 eV (30%) in HSE06-D3(BJ), 0.28 eV (33%) in rev-vdW-DF2, 0.48 eV (56%) in RPBE. Of 5 differences over 0.3 eV between those cases, r²SCAN+rVV10 had the right sign in 3, and was off by 0.45 eV (55%) on average. One reference was measured in supercritical CO₂, and one is our slope through two measured rates. No barrier of a metal precursor, or on a nitride, was checked. As a rough test of energies, one molecule's ligand exchanges in r²SCAN+rVV10 released this share of a whole cycle's measured heat, which includes the film's condensation: 72% for Al₂O₃. These checks, and any counts of repeated searches, are from calculations in our DFT code, another code. On our DFT code's structures for 81 cases, VASP's barriers and energies differed from that code's by a mean 0.016 eV in r²SCAN+rVV10 (1.4% of their mean size), by 0.009 eV or less in HSE06-D3(BJ) and RPBE (under 1%), and by 0.031 eV in rev-vdW-DF2 (3%). In the 38 quickest of 64 cases that were repeated whole, r²SCAN+rVV10's values differed by a median 0.013 eV (1%). But three of those searches ended with another path or site, and had values up to fourfold, or 1.5 eV, apart. RPBE has no dispersion term, so can put a state that dispersion binds, as it does a large adsorbed molecule, far too high. The methods' agreement is therefore also counted without it. A value “on a cluster” is a hybrid's on the slab, corrected to the named method on a cluster that is cut from it, and so isn't independent of that hybrid's."], "members": [{"member": "α-cristobalite SiO₂(101) with 4.9 single silanols per nm²", "note": "Its own record lists a doubt.", "r²SCAN+rVV10": -0.9, "CCSD(T) on a cluster": -0.88, "HSE06-D3(BJ)": -0.88, "rev-vdW-DF2": -0.86, "RPBE": -0.36, "ωB97M-V on a cluster": -0.87}, {"member": "β-Si₃N₄(0001) with 6.0 NH₂ and 6.0 NH per nm²", "r²SCAN+rVV10": -0.47, "CCSD(T) on a cluster": -0.43, "HSE06-D3(BJ)": -0.43, "rev-vdW-DF2": -0.4, "RPBE": 0.14, "ωB97M-V on a cluster": -0.42}], "agreement": {"margin": 0.03, "all methods but CCSD(T) on a cluster and RPBE and ωB97M-V on a cluster": {"on_each_member's_sign": {"agree": 2, "disagree": 0}, "on_each_pair's_order": {"agree": 1, "disagree": 0}}, "all methods": {"on_each_member's_sign": {"agree": 1, "disagree": 1}, "on_each_pair's_order": {"agree": 1, "disagree": 0}}, "HSE06-D3(BJ) against r²SCAN+rVV10": {"on_each_member's_sign": {"agree": 2, "disagree": 0}, "on_each_pair's_order": {"agree": 1, "disagree": 0}, "mean_difference": 0.03, "mean_absolute_difference_as_percent_of_the_mean_size": 4.4, "mean_absolute_difference_in_changes_between_members_as_percent_of_their_mean_size": 4.7}, "rev-vdW-DF2 against r²SCAN+rVV10": {"on_each_member's_sign": {"agree": 2, "disagree": 0}, "on_each_pair's_order": {"agree": 1, "disagree": 0}, "mean_difference": 0.055, "mean_absolute_difference_as_percent_of_the_mean_size": 8.0, "mean_absolute_difference_in_changes_between_members_as_percent_of_their_mean_size": 7.0}, "CCSD(T) on a cluster against r²SCAN+rVV10": {"on_each_member's_sign": {"agree": 2, "disagree": 0}, "on_each_pair's_order": {"agree": 1, "disagree": 0}, "mean_difference": 0.03, "mean_absolute_difference_as_percent_of_the_mean_size": 4.4, "mean_absolute_difference_in_changes_between_members_as_percent_of_their_mean_size": 4.7}, "RPBE against r²SCAN+rVV10": {"on_each_member's_sign": {"agree": 1, "disagree": 1}, "on_each_pair's_order": {"agree": 1, "disagree": 0}, "mean_difference": 0.575, "mean_absolute_difference_as_percent_of_the_mean_size": 83.9, "mean_absolute_difference_in_changes_between_members_as_percent_of_their_mean_size": 16.3}, "ωB97M-V on a cluster against r²SCAN+rVV10": {"on_each_member's_sign": {"agree": 2, "disagree": 0}, "on_each_pair's_order": {"agree": 1, "disagree": 0}, "mean_difference": 0.04, "mean_absolute_difference_as_percent_of_the_mean_size": 5.8, "mean_absolute_difference_in_changes_between_members_as_percent_of_their_mean_size": 4.7}}}, {"quantity": "the reaction energy, in eV", "methods_and_checks": ["Plane-wave PAW DFT on slabs in VASP 6.6.1, with no zero-point terms. A learned potential proposed the structures, r²SCAN+rVV10 converged them, and any other method is a single point on those. This sort of step missed our check against measurements. Against 4 measured apparent activation energies, of silanes with silica's OH and of water with Al–CH₃, with zero-point terms added, r²SCAN+rVV10 was off by 0.27 eV on average (31% of their mean size), and too low in 2. On the same structures the error was 0.26 eV (30%) in HSE06-D3(BJ), 0.28 eV (33%) in rev-vdW-DF2, 0.48 eV (56%) in RPBE. Of 5 differences over 0.3 eV between those cases, r²SCAN+rVV10 had the right sign in 3, and was off by 0.45 eV (55%) on average. One reference was measured in supercritical CO₂, and one is our slope through two measured rates. No barrier of a metal precursor, or on a nitride, was checked. As a rough test of energies, one molecule's ligand exchanges in r²SCAN+rVV10 released this share of a whole cycle's measured heat, which includes the film's condensation: 72% for Al₂O₃. These checks, and any counts of repeated searches, are from calculations in our DFT code, another code. On our DFT code's structures for 81 cases, VASP's barriers and energies differed from that code's by a mean 0.016 eV in r²SCAN+rVV10 (1.4% of their mean size), by 0.009 eV or less in HSE06-D3(BJ) and RPBE (under 1%), and by 0.031 eV in rev-vdW-DF2 (3%). In the 38 quickest of 64 cases that were repeated whole, r²SCAN+rVV10's values differed by a median 0.013 eV (1%). But three of those searches ended with another path or site, and had values up to fourfold, or 1.5 eV, apart. RPBE has no dispersion term, so can put a state that dispersion binds, as it does a large adsorbed molecule, far too high. The methods' agreement is therefore also counted without it. A value “on a cluster” is a hybrid's on the slab, corrected to the named method on a cluster that is cut from it, and so isn't independent of that hybrid's."], "members": [{"member": "α-cristobalite SiO₂(101) with 4.9 single silanols per nm²", "note": "Its own record lists a doubt.", "r²SCAN+rVV10": -0.18, "HSE06-D3(BJ)": -0.17, "rev-vdW-DF2": -0.15, "RPBE": -0.54}, {"member": "β-Si₃N₄(0001) with 6.0 NH₂ and 6.0 NH per nm²", "r²SCAN+rVV10": -0.04, "CCSD(T) on a cluster": 0.04, "HSE06-D3(BJ)": 0.02, "rev-vdW-DF2": -0.03, "RPBE": -0.32, "ωB97M-V on a cluster": 0.02}], "agreement": {"margin": 0.03, "all methods but RPBE and CCSD(T) on a cluster and ωB97M-V on a cluster": {"on_each_member's_sign": {"agree": 1, "disagree": 0, "too_close_to_tell": 1}, "on_each_pair's_order": {"agree": 1, "disagree": 0}}, "all methods": {"on_each_member's_sign": {"agree": 1, "disagree": 1}, "on_each_pair's_order": {"agree": 1, "disagree": 0}}, "HSE06-D3(BJ) against r²SCAN+rVV10": {"on_each_member's_sign": {"agree": 1, "disagree": 0, "too_close_to_tell": 1}, "on_each_pair's_order": {"agree": 1, "disagree": 0}, "mean_difference": 0.035, "mean_absolute_difference_as_percent_of_the_mean_size": 31.8, "mean_absolute_difference_in_changes_between_members_as_percent_of_their_mean_size": 35.7}, "rev-vdW-DF2 against r²SCAN+rVV10": {"on_each_member's_sign": {"agree": 1, "disagree": 0, "too_close_to_tell": 1}, "on_each_pair's_order": {"agree": 1, "disagree": 0}, "mean_difference": 0.02, "mean_absolute_difference_as_percent_of_the_mean_size": 18.2, "mean_absolute_difference_in_changes_between_members_as_percent_of_their_mean_size": 14.3}, "RPBE against r²SCAN+rVV10": {"on_each_member's_sign": {"agree": 2, "disagree": 0}, "on_each_pair's_order": {"agree": 1, "disagree": 0}, "mean_difference": -0.32, "mean_absolute_difference_as_percent_of_the_mean_size": 290.9, "mean_absolute_difference_in_changes_between_members_as_percent_of_their_mean_size": 57.1}}}]}